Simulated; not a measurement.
{"formula": "YbSn", "space_group": "P4/mmm", "property": "electron–phonon coupling and superconductivity", "method": {"name": "An attempt at harmonic phonons and their coupling to the electrons by linear response in r²SCAN, without spin–orbit coupling", "program": "dft", "known_error": "In our tests, several metals that have been made had an imaginary phonon in PBEsol, and of the 48 that didn't, three had one in r²SCAN."}, "notes": ["The remaining notes are on the crystal's structure and ground state.", "A real form can lie above another if it is made at high pressure or temperature. DFT can also misrank two forms, as r²SCAN puts rutile above anatase, and hcp Co above bcc.", "r²SCAN binds trivalent Yb too weakly, by about 0.6 eV for each Yb atom beyond its usual error, and divalent YbCl₂ by 0.4, in our tests against measurement. It also puts Yb's filled 4f levels too high, which narrows the gap of a compound of divalent Yb or closes it."], "caution": "The crystal's structure or ground state is in some doubt; see the notes after the results.", "values": {"electron_phonon_coupling_lambda": null, "superconducting_temperature_K": null}, "structure": {"cell": {"a": 3.461, "c": 4.408}, "sites": [["Yb", "1a", 0, 0, 0], ["Sn", "1d", 0.5, 0.5, 0.5]], "relaxed_in": "r²SCAN", "starting_structure": "a measured one from the Crystallography Open Database"}, "ground_state": {"method": "r²SCAN", "program": "dft", "energy_above_hull_meV_per_atom": 13, "magnetic_order": "none"}, "notes_on_the_results": {"notes": ["No value is given. In r²SCAN it has an imaginary harmonic phonon, of 3.9i meV at q = (0.5, 0, 0.5) in the reciprocal axes of the cell that is given. The crystal may distort, or be held by its atoms' own motion, or the functional may be wrong. A mode this small can also come from too few k-points. In that phonon, Sn has 58% of the atoms' mean square displacement and Yb 42%. That displacement is 58% in the plane of a and b and 42% along c. Of the mean square motion between Sn and its nearest neighbours (Yb and Sn), 37% is along the bonds and the rest across them. r²SCAN treats the f electrons of Yb as ordinary band electrons, which is wrong where they are nearly localised. Spin–orbit coupling is left out, which may matter with Yb.", "The remaining notes are on the crystal's structure and ground state.", "The crystal lies 13 meV per atom above another structure of this formula, one built by analogy with a form of CaSn, in space group Cmcm.", "Spin–orbit coupling takes the ground state's density of states at the Fermi level from 0.61 to 0.91 per eV per atom. So large a change may come from a sharp peak, and is then unreliable."]}, "run_times": {"this_property": ["r²SCAN single point (2 atoms, 245 k-points): 4 s on 4 vCPUs (AMD EPYC).", "r²SCAN relaxation, 2 runs (2 atoms, 4 steps): 15 s (1,600 k-points) and 18 s (3,920 k-points) on 4 vCPUs (AMD EPYC).", "r²SCAN DFPT electron–phonon coupling with its ground state, Boltzmann resistivity and Eliashberg equations, stopped early after an imaginary phonon (2 atoms, 864 k-points, 32-point q-mesh): 2.1 min on 16 vCPUs (AMD EPYC).", "Together these used 37 vCPU-minutes."]}}